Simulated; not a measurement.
{"formula": "YCu2Sn2", "space_group": "P4/nmm", "property": "optical response and colour of a metal", "method": {"name": "r²SCAN", "program": "dft", "known_error": "In our tests on 21 metals, its reflectance near 633 nm missed the measured one by 4 percentage points in the median, but by 19 to 28 in copper, TiN and AuAl₂, and in an earlier test by 38 in VN."}, "notes": ["The spectrum is that of independent particles, without local fields or spin–orbit coupling. The free electrons' damping isn't calculated, but taken as 0.1 eV. The transitions between bands are smeared by 0.1 eV, and their lifetimes, which would smooth peaks and dips, are left out.", "A reflectance is a flat surface's at normal incidence, and the colour is that of its mirror reflection in daylight. They and ε are means over polarisations. The film is free-standing and has that mean ε, and the sunlight is AM1.5G. The sphere is far smaller than the wavelength, and a value for a range is a mean over photon energy. The dip is the lowest clear local minimum from 390 to 750 nm, and its place is only rough.", "r²SCAN puts the filled d bands of Cu too high, so any transitions from them begin too low, in a true metal by some tenths of an eV.", "The lowest plasmon is taken as the first energy at which ε₁ rises through zero with an ε₂ under 2, or under 5 if that zero is sharp. The strongest peak of energy loss can lie far higher. Over 8 eV ε₁ often grazes zero, so the plasmon can be many eV wide, and another zero could have counted. Its energy hasn't been tested against measurement.", "The remaining notes are on the crystal's structure and ground state.", "r²SCAN puts grey tin, the reference for Sn, about 0.1 eV per atom too far below white tin, the metal (against the real difference in Mehl et al., arXiv:2010.07168). So a metal's formation energy can be about 0.1 eV too high for each Sn atom, as our fit to measured intermetallics also finds, with a wide scatter. That changes its energy above the hull only where elemental Sn is a competing phase."], "caution": "The crystal's structure or ground state is in some doubt; see the notes after the results.", "values": {"unscreened_plasma_energy_of_free_electrons_eV": 4.81, "least_unscreened_plasma_energy_over_polarisations_eV": 4.09, "polarisation_of_plasmon_and_onset": "across c", "lowest_plasmon_eV": 13.5, "interband_onset_eV": null, "reflectance_percent": {"450 nm": 55, "550 nm": 58, "633 nm": 55, "650 nm": 55}, "permittivity_at_633_nm": {"ε1": 1.9, "ε2": 23}, "dip_in_reflectance": {"wavelength_nm": 740, "reflectance_percent": 52}, "interband_ε2": {"0.5 eV": 49, "0.75 eV": 25, "1 eV": 17, "1.25 eV": 20, "1.5 eV": 20, "2 eV": 23, "3 eV": 14, "5 eV": 7.6}, "colour_CIELAB": {"L*": 80, "a*": -3, "b*": 1, "C*": 3}, "sunlight_absorbed_by_an_opaque_piece_percent": 41, "daylight_through_a_10_nm_film_percent": 19, "width_of_hyperbolic_range_eV": 0.0, "absorption_of_a_small_sphere_in_water_um2_per_um3": {"400 to 700 nm": 14, "700 to 1350 nm": 6.4}, "mean_interband_ε2_from_800_to_2500_nm": 24}, "structure": {"origin_choice": 2, "cell": {"a": 4.342, "c": 10.741}, "sites": [["Y", "2c", 0.25, 0.25, 0.235], ["Cu", "2a", 0.75, 0.25, 0], ["Cu", "2c", 0.25, 0.25, 0.6394], ["Sn", "2b", 0.75, 0.25, 0.5], ["Sn", "2c", 0.25, 0.25, 0.8703]], "relaxed_in": "r²SCAN", "starting_structure": "a calculated one from the Materials Project"}, "ground_state": {"method": "r²SCAN", "program": "dft", "energy_above_hull_meV_per_atom": 48, "magnetic_order": "none"}, "notes_on_the_results": {"notes": ["The free electrons' plasma energy is 4.81 eV (5.1 across c and 4.1 along c). The plasmon is given for light polarised across c, where the crystal conducts best. That polarisation's ε₁ first rises through zero at 1.54 eV, but with an ε₂ of 20 that is too damped to count as a plasmon. The lowest zero that is sharp, or has little loss, is the plasmon at 13.50 eV.", "Up to 8 eV, the mean ε₂ of the transitions between bands has a local peak of 23 at 2.1 eV. For light polarised across c, the ε₂ of the transitions between bands is already over 1 at 0.3 eV, the lowest energy that is looked at, so no onset is given. A clear window, in which it stays under 1 just above the plasmon, is looked for only where the plasmon lies under 5 eV.", "The absorption of a small sphere of it in water has no strong, clear peak between 0.5 and 5 eV, but rises to 70 μm² per μm³ by 5 eV. The sphere's plasmon needs ε₁ near −3.5 and a small ε₂.", "From 1.14 eV to 1.54 eV, ε₁ is negative for one polarisation and positive for another, and that is the widest of several such stretches. But to count as hyperbolic it has to be larger in size than ε₂ in both, and no such range is 0.05 eV wide. Within that stretch it comes nearest at 1.22 eV, where ε is −4.4 + 23i across c and 3.5 + 17i along c.", "The remaining notes are on the crystal's structure and ground state.", "Learned potentials relaxed some other structures of this formula and put them higher, and DFT didn't calculate them, so one may still be lower."]}, "run_times": {"this_property": ["r²SCAN single point with independent-particle optics (10 atoms, 294 k-points, 69 empty bands): 20 min on 4 vCPUs (AMD EPYC)."]}}